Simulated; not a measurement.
{"formula": "C8H5N4NaO4", "space_group": "P-1", "property": "one free layer's structure and bands, and the energy to peel it off the crystal", "method": {"name": "r²SCAN+rVV10, with HSE06 for the gap that is marked so", "program": "dft", "known_error": "In our tests its exfoliation energies lay within the wide scatter of measurements for three crystals and 35% under the one measurement for a fourth, the gaps of 11 monolayers were on average a fifth narrower than tunnelling spectra give on a substrate (which itself narrows them), and the ionisation energies of three dichalcogenides were within 0.15 eV of the usual values on a substrate, so that with the narrow gaps their affinities came out 0.4 to 0.6 eV too large, while wide-gap BN's ionisation energy was 1.5 eV too small. Those tests were all without HSE06."}, "notes": ["The layers touch through hydrogen atoms and may be held by hydrogen bonds, which hold none of the crystals in our tests.", "The layer's values leave out spin–orbit coupling.", "The shortest contact between the crystal's layers is O–H.", "The layer was relaxed with about 14 Å of vacuum between its images, keeping its symmetry, and wasn't tested for distortions or unstable vibrations.", "The space group and the ground state are the bulk crystal's, as are the sizes of the errors in the later notes, though their warnings about the method hold for the layer too.", "The remaining notes are on the crystal's structure and ground state.", "The gap in r²SCAN+rVV10 is typically 20 to 30% too narrow, by our tests."], "caution": "Some of these results are doubtful; see the notes after them.", "structure": {"free_layer": {"layer_group_in_its_standard_setting": "p-1", "cell": {"a": 3.579, "b": 21.415, "gamma": 105.88}, "columns": ["element", "x", "y", "height_Å"], "atoms": [["Na", 0.0, 0.0, 0.0], ["Na", 0.5, 0.5, 0.0], ["C", 0.8072, 0.2916, -3.867], ["C", 0.7841, 0.1916, -2.933], ["C", 0.0034, 0.303, -2.57], ["C", 0.1731, 0.3657, -2.093], ["C", 0.9926, 0.2439, -1.974], ["C", 0.1423, 0.229, -0.762], ["C", 0.1064, 0.1653, -0.318], ["C", 0.6445, 0.7216, -0.093], ["C", 0.3555, 0.2784, 0.093], ["C", 0.8936, 0.8347, 0.318], ["C", 0.8577, 0.771, 0.762], ["C", 0.0074, 0.7561, 1.974], ["C", 0.8269, 0.6343, 2.093], ["C", 0.9966, 0.697, 2.57], ["C", 0.2159, 0.8084, 2.933], ["C", 0.1928, 0.7084, 3.867], ["O", 0.748, 0.3287, -4.692], ["O", 0.7221, 0.1331, -2.813], ["O", 0.5218, 0.0125, -1.569], ["O", 0.0732, 0.55, -1.201], ["O", 0.9268, 0.45, 1.201], ["O", 0.4782, 0.9875, 1.569], ["O", 0.2779, 0.8669, 2.813], ["O", 0.252, 0.6713, 4.692], ["N", 0.6824, 0.2229, -4.002], ["N", 0.3135, 0.418, -1.714], ["N", 0.4614, 0.6818, -0.792], ["N", 0.9046, 0.8853, -0.12], ["N", 0.0954, 0.1147, 0.12], ["N", 0.5386, 0.3182, 0.792], ["N", 0.6865, 0.582, 1.714], ["N", 0.3176, 0.7771, 4.002], ["H", 0.5409, 0.2003, -4.813], ["H", 0.4451, 0.9832, -2.308], ["H", 0.0751, 0.5349, -2.106], ["H", 0.6003, 0.0559, -1.958], ["H", 0.1889, 0.5969, -1.218], ["H", 0.8111, 0.4031, 1.218], ["H", 0.3997, 0.9441, 1.958], ["H", 0.9249, 0.4651, 2.106], ["H", 0.5549, 0.0168, 2.308], ["H", 0.4591, 0.7997, 4.813]], "relaxed_in": "r²SCAN+rVV10"}, "bulk_crystal": {"cell": {"a": 3.554, "b": 10.099, "c": 14.516, "alpha": 108.26, "beta": 96.14, "gamma": 91.29}, "sites": [["Na", "1a", 0, 0, 0], ["Na", "1b", 0, 0, 0.5], ["C", "2i", 0.0439, 0.4638, 0.2263], ["C", "2i", 0.0668, 0.727, 0.2834], ["C", "2i", 0.1079, 0.5776, 0.7021], ["C", "2i", 0.1357, 0.3588, 0.1329], ["C", "2i", 0.1321, 0.5958, 0.2196], ["C", "2i", 0.1934, 0.7192, 0.713], ["C", "2i", 0.2023, 0.4787, 0.6161], ["C", "2i", 0.2844, 0.5776, 0.1283], ["O", "2i", 0.0823, 0.2328, 0.1076], ["O", "2i", 0.394, 0.6663, 0.0935], ["O", "2i", 0.4705, 0.0512, 0.9034], ["O", "2i", 0.4877, 0.1198, 0.4544], ["N", "2i", 0.0025, 0.8354, 0.3346], ["N", "2i", 0.2862, 0.4345, 0.0806], ["N", "2i", 0.2801, 0.8332, 0.7192], ["N", "2i", 0.2882, 0.3974, 0.5468], ["H", "2i", 0.385, 0.3914, 0.014], ["H", "2i", 0.4207, -0.0166, 0.8382], ["H", "2i", 0.487, 0.8602, 0.1078], ["H", "2i", 0.4997, 0.1049, 0.3856], ["H", "2i", 0.5463, 0.7808, 0.5182]], "relaxed_in": "r²SCAN+rVV10", "starting_structure": "a measured one from the Crystallography Open Database"}}, "values": {"exfoliation_energy_meV_per_Å2": null, "exfoliation_energy_without_relaxing_the_layer_meV_per_Å2": 34.2, "layer_band_gap_eV": null, "layer_spacing_in_the_crystal_Å": 6.66, "shortest_contact_between_layers_Å": 1.76}, "ground_state": {"method": "r²SCAN+rVV10", "program": "dft", "energy_above_hull_meV_per_atom": 246, "magnetic_order": "none"}, "notes_on_the_results": {"notes": ["As the free layer relaxes it breaks or forms bonds (Na–O goes from 2.37 to 4.31 Å), so it's no longer the crystal's layer. The state of the free layer is in doubt, since its cell was still changing at our limit on its steps. So the relaxed layer's figures are unreliable, and none is given as a value. Its structure is given as its runs left it.", "The layer changes its shape when it's freed, with atoms moving by up to 3.0 Å.", "Where the edges lie is less sure than the gap, since other valleys may come close.", "In HSE06, by the DFT code, at the same positions and without spin–orbit coupling, the layer's gap is 2.58 eV, direct or nearly so. The crystal's gap in HSE06 is 2.43 eV."]}, "run_times": {"this_property": ["r²SCAN+rVV10 single point, 22 runs (44 atoms): from 12 s to 29 s (both of those: 56 k-points) on 16 vCPUs (AMD EPYC), summing to 6.3 min.", "r²SCAN+rVV10 relaxation in a fixed cell, 17 runs (44 atoms): from 35 s (56 k-points, 12 steps) to 1.9 min (14 k-points, cell with vacuum, 31 steps) on 16 vCPUs (AMD EPYC), summing to 17 min.", "r²SCAN+rVV10 single point with band energies, 2 runs (44 atoms, 14 k-points, cell with vacuum): 27 s (bands at 16 k-points) and 35 s (bands at 32 k-points) on 16 vCPUs (AMD EPYC).", "HSE06 single point with band energies, 2 runs (44 atoms): 40 s (5 k-points, bands at 3 k-points, cell with vacuum) and 47 s (24 k-points, bands at 5 k-points) on 32 vCPUs (AMD EPYC).", "Together these used 7.3 vCPU-hours."]}}